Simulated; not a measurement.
{"formula": "Sr3MnNb2O9", "space_group": "P-3m1", "property": "magnetic ground state among collinear orders", "method": {"name": "r²SCAN+U (U = 1.7 eV on Mn)", "program": "dft", "known_error": "On oxides and halides with a U in our tests, it told rightly whether a magnet has a net moment or is an antiferromagnet in 158 of 184, missed measured ordered moments by 0.3 μB on average, and gave an order to 10 of 11 that really have none. Its competing phases and elements may have used one too. Put on one zero, their energies agreed within 0.13 meV per atom in nine of ten, but about one magnetic run in fifty ended in another state."}, "notes": ["The moments are spins alone, and a site's is that within a sphere whose radius is about 0.4 of its atom's shortest bond.", "In our tests on oxides of divalent Mn or Ni, the gap in r²SCAN with a U was mostly too narrow, by up to 1.8 eV.", "The nearest spins form triangles, whose three spins can't all be opposed. So a non-collinear order, which this search leaves out, may be lower."], "caution": "Some of these results are doubtful; see the notes after them.", "values": {"magnetic_order": "antiferromagnetic", "kind_of_order_is_decided_in_this_method": true, "net_moment_μB_per_formula_unit": 0.0, "site_moments_μB": {"Mn": [4.14, -4.14]}, "list_of_orders": [{"order": "the ground state's order (spins opposed in 2/3 of the Mn–Mn pairs at 5.72 Å and none at 7.04 Å)", "energy_meV_per_magnetic_atom": -6.5}, {"order": "spins opposed in 2/3 of the Mn–Mn pairs at 5.72 Å and all at 7.04 Å", "energy_meV_per_magnetic_atom": -6.1}, {"order": "spins opposed in none of the Mn–Mn pairs at 5.72 Å and all at 7.04 Å", "energy_meV_per_magnetic_atom": -1.5}, {"order": "parallel spins", "energy_meV_per_magnetic_atom": 0}]}, "structure": {"cell": {"a": 5.717, "c": 7.043}, "sites": [["Sr", "1a", 0, 0, 0], ["Sr", "2d", "1/3", "2/3", 0.3314], ["Mn", "1b", 0, 0, 0.5], ["Nb", "2d", "1/3", "2/3", 0.8235], ["O", "3e", 0.5, 0, 0], ["O", "6i", 0.1712, 0.8288, 0.6776]], "relaxed_in": "r²SCAN+U (U = 1.7 eV on Mn)", "starting_structure": "a calculated one from the Open Quantum Materials Database"}, "ground_state": {"method": "r²SCAN+U", "program": "dft", "energy_above_hull_meV_per_atom": 7}, "notes_on_the_results": {"notes": ["By their coarse meshes of k-points, the list's energies can be several meV off.", "The crystal lies 7 meV per atom above another structure of this formula, one from our own calculations in space group P321.", "Spins are opposed in 2/3 of the Mn–Mn pairs at 5.72 Å and in none at 7.04 Å. The spins form alternating (100) layers, 5.0 Å apart.", "This is the lowest state found from four collinear starts. The list's distances and energies, per Mn, are from rougher runs with fewer k-points, on the structure relaxed from parallel spins. With the full k-points, and relaxed only where that promised a gain, this state lies 6.5 meV per Mn below parallel spins. Relaxing this order promised next to no gain, so its structure is the one to which the parallel start relaxed."]}}